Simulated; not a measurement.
{"series": "Sr through openings in monolayer 1H-TaS₂", "what_changes": "the opening", "about": "These values are gathered from the members' own records, and the series may have further members that aren't given here. A pair of members is compared in the methods that have both. The methods disagree on it if two put it in opposite orders, each by more than any stated margin, and it's otherwise too close to tell if one is within that margin. Signs are counted likewise. A percentage is null where the mean size is within the margin. Agreement between methods doesn't show that they're right.", "quantities": [{"quantity": "the barrier for one neutral atom to pass through, from where it lands on the upper face (0 where it falls into the opening; a low one can hide a deep trap, as it leaves out the energy to get away), in eV", "methods_and_checks": ["Plane-wave PAW DFT in our DFT code, on a neutral, free-standing sheet. r²SCAN+rVV10 (in TaS₂ and NbS₂, rev-vdW-DF2) relaxed the minima and paths, which the learned potential PET-MAD-S 1.6 proposed, and the other functionals are single points at its structures. The barriers are unchecked, as we found no measured one for a metal's passage through a known opening. Against related measurements, mostly on supported sheets or bulk crystals, r²SCAN+rVV10 missed two of our marks. Taking a top under the free atom's energy plus 0.3 eV as passable, it gave 4 of 5 reported outcomes (3 of them inferred with DFT's help), but not the only one that was blocked, Au at bilayer silica. For K on graphene it gave a binding 46% (0.46 eV) stronger, and a height just over 7% lower, than those on graphite, against marks of 25% and 7%. It met our marks on 6 bond lengths in graphene's holes (1.2% off on average; 4 are EXAFS fits of N-doped carbon powders) and on adatoms' sites and magnetism (5 of 6 right, but not Co's site). The search can miss a lower path or minimum. A second one, with other random starts and twice the effort, moved 5 of 58 random cases' barriers by over 0.1 eV: one down by 0.4 eV (53%), and four up by 8 to 14%. Another learned potential led DFT to a barrier over 0.1 eV lower in 2 of 27 (by 4 to 5%), and to such a deeper minimum in 1 of 28 (by 7% of its binding). Cells about twice as large moved 10 barriers by 0.05 eV on average (1.5% of their mean, but 45% of the smallest), and their binding energies by up to 7%, though the cases that depend most on the k-mesh weren't among them. In 4 cases VASP, on the same structures, differed by up to 0.02 eV in the barrier (at most 8%) and up to 0.13 eV in the binding energy (29% of that one)."], "members": [{"member": "O in place of one S of the upper face", "rev-vdW-DF2": 4.21, "r²SCAN+rVV10": 4.35, "RPBE": 3.59}, {"member": "no defect", "rev-vdW-DF2": 6.52, "r²SCAN+rVV10": 6.8, "RPBE": 6.56}, {"member": "one S vacancy in the upper face", "rev-vdW-DF2": 5.47, "r²SCAN+rVV10": 5.87, "RPBE": 5.47}, {"member": "one Ta vacancy", "rev-vdW-DF2": 0.84, "r²SCAN+rVV10": 0.93, "RPBE": 1.03}, {"member": "two S vacancies, one in each face and as close as they can be", "rev-vdW-DF2": 3.8, "r²SCAN+rVV10": 3.98, "RPBE": 3.99}], "agreement": {"margin": 0.1, "all methods": {"on_each_member's_sign": {"agree": 5, "disagree": 0}, "on_each_pair's_order": {"agree": 9, "disagree": 1}}, "r²SCAN+rVV10 against rev-vdW-DF2": {"on_each_member's_sign": {"agree": 5, "disagree": 0}, "on_each_pair's_order": {"agree": 10, "disagree": 0}, "mean_difference": 0.218, "mean_absolute_difference_as_percent_of_the_mean_size": 5.2, "mean_absolute_difference_in_changes_between_members_as_percent_of_their_mean_size": 5.8}, "RPBE against rev-vdW-DF2": {"on_each_member's_sign": {"agree": 5, "disagree": 0}, "on_each_pair's_order": {"agree": 9, "disagree": 1}, "mean_difference": -0.04, "mean_absolute_difference_as_percent_of_the_mean_size": 5.0, "mean_absolute_difference_in_changes_between_members_as_percent_of_their_mean_size": 13.9}}}, {"quantity": "the atom's binding energy in the deepest minimum that was found at the opening with the sheet's atoms in their places, from the free atom (positive where it binds), in eV", "methods_and_checks": ["Plane-wave PAW DFT in our DFT code, on a neutral, free-standing sheet. r²SCAN+rVV10 (in TaS₂ and NbS₂, rev-vdW-DF2) relaxed the minima and paths, which the learned potential PET-MAD-S 1.6 proposed, and the other functionals are single points at its structures. The barriers are unchecked, as we found no measured one for a metal's passage through a known opening. Against related measurements, mostly on supported sheets or bulk crystals, r²SCAN+rVV10 missed two of our marks. Taking a top under the free atom's energy plus 0.3 eV as passable, it gave 4 of 5 reported outcomes (3 of them inferred with DFT's help), but not the only one that was blocked, Au at bilayer silica. For K on graphene it gave a binding 46% (0.46 eV) stronger, and a height just over 7% lower, than those on graphite, against marks of 25% and 7%. It met our marks on 6 bond lengths in graphene's holes (1.2% off on average; 4 are EXAFS fits of N-doped carbon powders) and on adatoms' sites and magnetism (5 of 6 right, but not Co's site). The search can miss a lower path or minimum. A second one, with other random starts and twice the effort, moved 5 of 58 random cases' barriers by over 0.1 eV: one down by 0.4 eV (53%), and four up by 8 to 14%. Another learned potential led DFT to a barrier over 0.1 eV lower in 2 of 27 (by 4 to 5%), and to such a deeper minimum in 1 of 28 (by 7% of its binding). Cells about twice as large moved 10 barriers by 0.05 eV on average (1.5% of their mean, but 45% of the smallest), and their binding energies by up to 7%, though the cases that depend most on the k-mesh weren't among them. In 4 cases VASP, on the same structures, differed by up to 0.02 eV in the barrier (at most 8%) and up to 0.13 eV in the binding energy (29% of that one)."], "members": [{"member": "O in place of one S of the upper face", "rev-vdW-DF2": 5.31, "r²SCAN+rVV10": 5.79, "RPBE": 4.65}, {"member": "no defect", "rev-vdW-DF2": 4.74, "r²SCAN+rVV10": 5.0, "RPBE": 4.11}, {"member": "one S vacancy in the upper face", "note": "In rev-vdW-DF2 a minimum away from the opening lies 0.29 eV deeper.", "rev-vdW-DF2": 4.15, "r²SCAN+rVV10": 4.76, "RPBE": 3.5}, {"member": "one Ta vacancy", "rev-vdW-DF2": 5.27, "r²SCAN+rVV10": 5.94, "RPBE": 4.91}, {"member": "two S vacancies, one in each face and as close as they can be", "note": "In rev-vdW-DF2 a minimum with an atom of the sheet out of its place lies 0.42 eV deeper.", "rev-vdW-DF2": 4.45, "r²SCAN+rVV10": 5.02, "RPBE": 3.91}], "agreement": {"margin": 0.1, "all methods": {"on_each_member's_sign": {"agree": 5, "disagree": 0}, "on_each_pair's_order": {"agree": 8, "disagree": 0, "too_close_to_tell": 2}}, "r²SCAN+rVV10 against rev-vdW-DF2": {"on_each_member's_sign": {"agree": 5, "disagree": 0}, "on_each_pair's_order": {"agree": 8, "disagree": 0, "too_close_to_tell": 2}, "mean_difference": 0.518, "mean_absolute_difference_as_percent_of_the_mean_size": 10.8, "mean_absolute_difference_in_changes_between_members_as_percent_of_their_mean_size": 30.3}, "RPBE against rev-vdW-DF2": {"on_each_member's_sign": {"agree": 5, "disagree": 0}, "on_each_pair's_order": {"agree": 9, "disagree": 0, "too_close_to_tell": 1}, "mean_difference": -0.568, "mean_absolute_difference_as_percent_of_the_mean_size": 11.9, "mean_absolute_difference_in_changes_between_members_as_percent_of_their_mean_size": 22.6}}}]}